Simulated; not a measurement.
{"formula": "Bi3SiS6", "space_group": "Cmc2_1", "property": "electric field gradients and quadrupole couplings", "method": {"name": "r²SCAN+rVV10", "program": "dft", "known_error": "In our tests on 74 crystals, 83 quadrupole couplings of various elements lay typically 10% from the measured ones, and within 25% four times in five, though small ones can be far off."}, "notes": ["The gradients are for atoms at rest. Vzz is the tensor's principal value of largest size. A coupling is the size of eQVzz/h, for the isotope's tabulated quadrupole moment Q (Stone, IAEA, INDC(NDS)-0833, 2021, and for Bi arXiv:2503.19488). A site's number counts its element's sites in the structure's order. The gradients are calculated with harder PAW data than usual, which can change the gradients at elements other than Bi by about a tenth.", "Spin–orbit coupling is left out, which can move the gradients at and beside Bi. In our tests it moved some heavy elements' by next to nothing, and Bi's in Bi₂Se₃ by over half."], "caution": "Some of these results are doubtful; see the notes after them.", "values": {"sites": {"Bi1": {"Vzz_1e21_V_per_m2": -28.6, "asymmetry": 0.43, "Vzz_axis": "at 61° to its shortest bond (to S)", "isotope": "209Bi", "quadrupole_coupling_size_MHz": 292, "highest_NQR_line_MHz": 48.0}, "Bi2": {"Vzz_1e21_V_per_m2": -8.55, "asymmetry": 0.94, "Vzz_axis": "at 30° to its shortest bond (to S)", "isotope": "209Bi", "quadrupole_coupling_size_MHz": 87.3, "highest_NQR_line_MHz": 13.5}, "Si": {"Vzz_1e21_V_per_m2": -1.54, "asymmetry": 0.1}, "S1": {"Vzz_1e21_V_per_m2": 10.0, "asymmetry": 0.07, "isotope": "33S", "quadrupole_coupling_size_MHz": 16.8, "highest_NQR_line_MHz": 8.4}, "S2": {"Vzz_1e21_V_per_m2": 6.64, "asymmetry": 0.03, "isotope": "33S", "quadrupole_coupling_size_MHz": 11.1, "highest_NQR_line_MHz": 5.57}, "S3": {"Vzz_1e21_V_per_m2": -8.2, "asymmetry": 0.65, "isotope": "33S", "quadrupole_coupling_size_MHz": 13.8, "highest_NQR_line_MHz": 7.35}, "S4": {"Vzz_1e21_V_per_m2": 3.17, "asymmetry": 0.56, "isotope": "33S", "quadrupole_coupling_size_MHz": 5.32, "highest_NQR_line_MHz": 2.79}}}, "structure": {"cell": {"a": 10.845, "b": 13.661, "c": 6.671}, "sites": [["Bi", "4a", 0, 0.0974, 0], ["Bi", "8b", 0.1875, 0.3986, 0.0616], ["Si", "4a", 0, 0.3041, 0.6178], ["S", "4a", 0, 0.2829, 0.3063], ["S", "4a", 0, 0.4528, 0.7253], ["S", "8b", 0.1602, 0.2424, 0.7597], ["S", "8b", 0.1607, 0.0199, 0.2893]], "relaxed_in": "r²SCAN+rVV10", "starting_structure": "a calculated one from the Alexandria database"}, "ground_state": {"method": "r²SCAN+rVV10", "program": "dft", "energy_above_hull_meV_per_atom": 99, "magnetic_order": "none"}, "notes_on_the_results": {"notes": ["At Bi1, a coarser mesh of k-points changes the gradient by 5%.", "At Bi2, a coarser mesh of k-points changes the gradient by 13%.", "By Löwdin's projections, Bi1's p orbital along the axis of Vzz holds 0.82 electrons, and the two across it 0.70 each on average; Bi2's p orbital along the axis of Vzz holds 0.75 electrons, and the two across it 0.74 each on average. These counts move charge from anions to cations, so they compare only between sites with like neighbours, and to about 0.03 electron. In our tests an imbalance of under 0.2 electron followed the gradient poorly.", "At Si, S1, S2, S3 and S4, a coarser mesh of k-points may change the gradient by up to a quarter, or by 0.04 × 10²¹ V/m² where it is small.", "Where the asymmetry is near 1, Vzz's sign and axis say little.", "The remaining notes are on the crystal's structure and ground state.", "Spin–orbit coupling takes the ground state's density of states at the Fermi level from 0.47 to 0.30 per eV per atom."]}, "run_times": {"this_property": ["r²SCAN+rVV10 single point with electric field gradients, 2 runs (20 atoms, 800 eV cutoff): 67 s (192 k-points) and 96 s (360 k-points) on 16 vCPUs (AMD EPYC).", "r²SCAN+rVV10 single point (20 atoms, 192 k-points): 33 s on 16 vCPUs (AMD EPYC).", "Together these used 52 vCPU-minutes."]}}